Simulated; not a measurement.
{"title": "Sb(CH₃)₃(g) → Sb(CH₃)₂* + CH₃*, at two neighbouring rebonded atoms at a step's foot (bare Si and bare Si) on otherwise H-covered Si(001)-2×1 with rebonded SB steps", "sort": "dissociative adsorption", "process": "epitaxy on Si from the vapour, or its doping, pretreatment or contamination", "equation": "Sb(CH₃)₃(g) → Sb(CH₃)₂* + CH₃*", "surface": "H-covered Si(001)-2×1 with rebonded SB steps: a strip of the top layer, three dimers long, that repeats every eight surface spacings. The steps cross its dimer rows, and the lower terrace's first atoms are bonded to their edges. Each dangling bond bears H, except at the reacting site. The site is two neighbouring rebonded atoms at a step's foot (Si and Si), which are bare. What it costs to uncover a site isn't counted. In the equation, * marks a group on the surface.", "molecules": ["trimethylantimony"], "series": [{"series": "dissociative adsorption, as the face changes (reaction: Sb(CH₃)₃(g) → Sb(CH₃)₂* + CH₃*; crystal: Si; cover of the other sites: H)", "what_changes": "the face", "here": "(001)-2×1 with rebonded SB steps, at two neighbouring rebonded atoms at a step's foot (bare Si and bare Si)"}, {"series": "dissociative adsorption, as the reaction changes (crystal: Si; face: (001)-2×1 with rebonded SB steps; cover of the other sites: H; at two neighbouring rebonded atoms at a step's foot (bare Si and bare Si))", "what_changes": "the reaction", "here": "Sb(CH₃)₃(g) → Sb(CH₃)₂* + CH₃*"}], "method": {"slab": "The slab has 7 atomic layers, and was built at the bulk's r²SCAN+rVV10 lattice constants. Its lowest two layers are held, as is the underside's ending of H. The top's reconstruction and cover were chosen, and weren't tested against others. For this record DFT relaxed all but the 128 held atoms of the slab's 294 (Si₂₀₄H₉₀), in a periodic cell of 15.37 by 30.75 Å at 90° (4.73 nm²) that is 25 Å high.", "dft": "Plane-wave PAW DFT in our DFT code, with a cutoff of 510 eV (around which the plane waves fade out), the single k-point (0.25, 0.25), Gaussian smearing of 0.02 eV and a dipole correction. Each gas is one molecule in a box, at the same cutoff. Structures were converged on r²SCAN+rVV10's own forces, to 0.03 eV/Å unless a doubt says otherwise, by our optimiser, in which a learned potential only chooses the next point. Each energy is then a single point with a search for lower electronic states, magnetic ones included. The values in HSE06-D3(BJ), rev-vdW-DF2 and RPBE are such single points on r²SCAN+rVV10's structures, and not those methods' own minima or saddles. RPBE has no dispersion term, so can put a state that dispersion binds, as it does a large adsorbed molecule, far too high.", "search": "Paths were searched with the potential PET-MAD (PET-MAD-S 1.6, learned from r²SCAN without spin), with D3(BJ) added. From 2 choices of reacting atoms it relaxed 110 poses with the bonds half made, tried to climb from 19 of them to saddles, and drove the bonds from 10 other starts, and found 10 paths, repeats included. 3 of the lowest paths were then tried in DFT. The record gives one that runs downhill from the gas if there is one, and otherwise the lowest, preferring those without side reactions. Each saddle has a negative curvature in DFT, and was followed down on both sides. A lower path, or another reaction altogether, may exist. Any barrier between the gas and the path's start wasn't searched for in DFT.", "zero_point_terms": "They are harmonic, from the vibrations of 20 atoms at and around the reacting bonds, with all the others held. Each is for r²SCAN+rVV10's own states, and needn't suit a method whose value is between others."}, "known_errors": ["This sort of step missed our check against measurements. Against 3 measured activation energies of hydrides' and HCl's sticking on Si(001) and Ge(001), with zero-point terms added and the lowest of our mechanisms for each, r²SCAN+rVV10 was off by 0.33 eV on average (98% of their mean size), and too low in each. On the same structures the error was 0.26 eV (77%) in HSE06-D3(BJ), 0.21 eV (62%) in rev-vdW-DF2, 0.19 eV (57%) in RPBE. An apparent activation energy of sticking is only a rough measure of the saddle's energy from the gas.", "In 94 random steps of this kind, a second search with two to four times the tries found a path more than 0.1 eV lower, or one with no barrier, in 6, where barriers averaged 1.0 eV. Six slower ones hadn't ended, and neither search can find a mechanism that wasn't among its routes.", "On our structures, mostly of non-metals, VASP's single points repeated 133 of r²SCAN+rVV10's barriers to 0.008 eV on average (1% of their mean size), and 159 reaction energies to 0.012 eV (1%). A finer k-mesh moved such values by under 0.01 eV on average (under 1%), and by 0.17 eV at most.", "Energies are electronic ones, extrapolated to no smearing, with no zero-point, thermal or entropy terms and no spin–orbit coupling. They hold for this slab and coverage, and the slab's size wasn't varied for this case."], "reacting_bonds": {"site_and_mechanism": "Sb(CH₃)₂ goes to a surface Si atom and CH₃ to the other", "bonds_to_form": ["Sb295–Si23", "C296–Si24"], "bonds_to_break": ["Sb295–C296"]}, "outcome": "One saddle was found on the path.", "values": [{"quantity": "barrier", "definition": "The energy of the saddle less that of the path's start.", "eV": {"r²SCAN+rVV10": 1.3, "HSE06-D3(BJ)": 1.46, "rev-vdW-DF2": 1.22, "RPBE": 1.34}, "agreement": "The slab's 3 methods with dispersion span 0.24 eV, or 18% of r²SCAN+rVV10's value.", "zero_point_term_to_add_eV": {"r²SCAN+rVV10": -0.06}}, {"quantity": "saddle's energy from the gas", "definition": "The energy of the saddle less that of the reactants apart. It's negative where the saddle lies below the gas's level.", "eV": {"r²SCAN+rVV10": -0.14, "HSE06-D3(BJ)": -0.32, "rev-vdW-DF2": -0.28, "RPBE": 0.59}, "agreement": "The slab's 3 methods with dispersion agree on the sign, and span 0.18 eV, or 129% of r²SCAN+rVV10's value. RPBE, without dispersion, has the opposite sign to r²SCAN+rVV10.", "zero_point_term_to_add_eV": {"r²SCAN+rVV10": -0.01}}, {"quantity": "reverse barrier", "definition": "The energy of the saddle less that of the path's end.", "eV": {"r²SCAN+rVV10": 2.94, "HSE06-D3(BJ)": 3.02, "rev-vdW-DF2": 2.77, "RPBE": 2.8}, "agreement": "The slab's 3 methods with dispersion span 0.25 eV, or 9% of r²SCAN+rVV10's value.", "zero_point_term_to_add_eV": {"r²SCAN+rVV10": -0.07}}, {"quantity": "adsorption energy", "definition": "The energy of the path's start less that of the reactants apart. It's negative where the gas binds, before it reacts. Only places near the reacting sites were searched.", "eV": {"r²SCAN+rVV10": -1.45, "HSE06-D3(BJ)": -1.78, "rev-vdW-DF2": -1.5, "RPBE": -0.75}, "agreement": "The slab's 3 methods with dispersion agree on the sign, and span 0.33 eV, or 23% of r²SCAN+rVV10's value. RPBE, without dispersion, has the same sign as r²SCAN+rVV10.", "zero_point_term_to_add_eV": {"r²SCAN+rVV10": 0.05}}, {"quantity": "reaction energy", "definition": "The energy of the path's end less that of the reactants apart. It's negative where the step releases energy. The product is the minimum in which this path ends, and may not be the lowest.", "eV": {"r²SCAN+rVV10": -3.08, "HSE06-D3(BJ)": -3.34, "rev-vdW-DF2": -3.05, "RPBE": -2.2}, "agreement": "The slab's 3 methods with dispersion agree on the sign, and span 0.29 eV, or 9% of r²SCAN+rVV10's value. RPBE, without dispersion, has the same sign as r²SCAN+rVV10.", "zero_point_term_to_add_eV": {"r²SCAN+rVV10": 0.06}}, {"quantity": "reaction energy to the lowest product found", "definition": "The same equation's energy, to the lowest product of a separate search over sites and conformers, which a learned potential proposed and DFT relaxed. No path to that product was calculated. This case's series take this value. Its route or site, before it relaxed: Sb(CH₃)₂ goes to a surface Si atom and CH₃ to the other. In it Si23 is bonded to Si55, Si54, Si27 and Sb295; Si24 is bonded to C296, Si55, Si56 and Si28; Sb295 is bonded to C300, C304 and Si23; C296 is bonded to H298, H297, H299 and Si24.", "eV": {"r²SCAN+rVV10": -3.18, "HSE06-D3(BJ)": -3.45, "rev-vdW-DF2": -3.16, "RPBE": -2.31}, "agreement": "The slab's 3 methods with dispersion agree on the sign, and span 0.29 eV, or 9% of r²SCAN+rVV10's value. RPBE, without dispersion, has the same sign as r²SCAN+rVV10."}], "rate_constants": {"about": "log₁₀ of rates in s⁻¹ over one saddle at one site, by harmonic transition-state theory. Each takes its method's energies, and r²SCAN+rVV10's quantum vibrations of the atoms that the zero-point terms cover, with those under 50 cm⁻¹ raised to that. The spread is that of the methods with dispersion. It isn't the whole error, since tunnelling, other paths, anharmonic motion and the other atoms' entropy are left out. None is given where a barrier is too low for the theory, or from a molecule that the method binds by under 3kT. They haven't been checked against measurements, and aren't rates of growth or etching.", "tables": [{"of": "From the gas over the saddle. It's for a free site and an ideal gas at 1 Torr, and holds while adsorbed molecules mostly desorb again. None is given where they would mostly fill the site.", "rates": [{"celsius": 400, "log10_per_second": {"r²SCAN+rVV10": 1.4, "HSE06-D3(BJ)": null, "rev-vdW-DF2": 2.4, "RPBE": -4.1}}, {"celsius": 600, "log10_per_second": {"r²SCAN+rVV10": 1.3, "HSE06-D3(BJ)": 2.3, "rev-vdW-DF2": 2.1, "RPBE": -2.9}, "spread_in_decades": 1.0}, {"celsius": 800, "log10_per_second": {"r²SCAN+rVV10": 1.3, "HSE06-D3(BJ)": 2.1, "rev-vdW-DF2": 2.0, "RPBE": -2.1}, "spread_in_decades": 0.8}, {"celsius": 1000, "log10_per_second": {"r²SCAN+rVV10": 1.3, "HSE06-D3(BJ)": 2.0, "rev-vdW-DF2": 1.9, "RPBE": -1.6}, "spread_in_decades": 0.7}]}, {"of": "From the path's start over the saddle. The molecule can desorb instead, so this doesn't rank gases by how readily they react.", "rates": [{"celsius": 400, "log10_per_second": {"r²SCAN+rVV10": 2.9, "HSE06-D3(BJ)": 1.7, "rev-vdW-DF2": 3.6, "RPBE": 2.6}, "spread_in_decades": 1.9}, {"celsius": 600, "log10_per_second": {"r²SCAN+rVV10": 5.1, "HSE06-D3(BJ)": 4.2, "rev-vdW-DF2": 5.6, "RPBE": 4.9}, "spread_in_decades": 1.4}, {"celsius": 800, "log10_per_second": {"r²SCAN+rVV10": 6.5, "HSE06-D3(BJ)": 5.7, "rev-vdW-DF2": 6.9, "RPBE": 6.3}, "spread_in_decades": 1.2}, {"celsius": 1000, "log10_per_second": {"r²SCAN+rVV10": 7.4, "HSE06-D3(BJ)": 6.8, "rev-vdW-DF2": 7.8, "RPBE": 7.3}, "spread_in_decades": 1.0}]}, {"of": "Backwards from the path's end over the saddle.", "rates": [{"celsius": 400, "log10_per_second": {"r²SCAN+rVV10": -8.8, "HSE06-D3(BJ)": -9.5, "rev-vdW-DF2": -7.5, "RPBE": -7.8}, "spread_in_decades": 2.0}, {"celsius": 600, "log10_per_second": {"r²SCAN+rVV10": -3.8, "HSE06-D3(BJ)": -4.3, "rev-vdW-DF2": -2.8, "RPBE": -3.0}, "spread_in_decades": 1.5}, {"celsius": 800, "log10_per_second": {"r²SCAN+rVV10": -0.7, "HSE06-D3(BJ)": -1.1, "rev-vdW-DF2": 0.1, "RPBE": 0.0}, "spread_in_decades": 1.2}, {"celsius": 1000, "log10_per_second": {"r²SCAN+rVV10": 1.5, "HSE06-D3(BJ)": 1.1, "rev-vdW-DF2": 2.1, "RPBE": 2.0}, "spread_in_decades": 1.0}]}]}, "notes": ["HSE06-D3(BJ)'s values are less sure, since the program warned of the saddle (dispersion reference change)."], "states": {"about": "All of these are r²SCAN+rVV10's, unless a key names another method. An atom's number is its place in the cell, and a bonded neighbour is any atom within about 1.3 times the sum of the covalent radii, which at a saddle can be a mere contact. Energies count from the surface before the step, with any arriving gas far away. An imaginary wavenumber is from DFT's curvature along a direction that the optimiser's model gave, so its size is a lower limit. Bader's charges are left out where their basins were doubtful, and on a slab with covalent bonds between like atoms, where their signs can mislead. Löwdin's are on another scale, and are too positive by the electrons that their orbitals miss, as their mean shows. Atoms' moments are Hirshfeld's. A slab's gap and edges are those of the whole thin slab at its k-points, surface states and underside included, so they aren't the material's own. Those points omit Γ, so they can overstate even the slab's gap, and serve only to compare states. Where a molecule has no bound empty level, its LUMO is a state of its box. The dipole is the whole cell's, and is positive where its positive end is on top.", "in_order": [{"state": "the surface before the step", "is": "a minimum", "bonded_neighbours_Å": {"Si23": "Si55 2.37, Si54 2.38, Si27 2.50", "Si24": "Si55 2.37, Si56 2.38, Si28 2.50"}, "loewdin_charges_e": {"Si23": 0.04, "Si24": 0.04, "mean of all atoms": 0.04}, "moments_muB": {"cell": 0.0, "Si24": -0.59, "Si23": 0.59}, "gap_eV": {"r²SCAN+rVV10": 1.2, "HSE06-D3(BJ)": 1.56}, "band_edges_from_the_vacuum_eV": {"r²SCAN+rVV10": {"highest_filled": -5.09, "lowest_empty": -3.89}, "HSE06-D3(BJ)": {"highest_filled": -5.27, "lowest_empty": -3.71}}, "dipole_e_Å": 0.45}, {"state": "the arriving gas", "is": "a molecule of SbC₃H₉", "lengths_Å": {"Sb295–C296": 2.16}, "bonded_neighbours_Å": {"Sb295": "C304 2.16, C300 2.16, C296 2.16", "C296": "H299 1.09, H297 1.09, H298 1.09, Sb295 2.16"}, "loewdin_charges_e": {"Sb295": 0.75, "C296": -0.71, "mean of all atoms": 0.03}, "homo_lumo_gap_eV": {"r²SCAN+rVV10": 5.38, "HSE06-D3(BJ)": 5.57}}, {"state": "the path's start", "is": "a minimum", "energy_eV": -1.45, "lengths_Å": {"Sb295–Si23": 3.85, "C296–Si24": 3.95, "Sb295–C296": 2.13}, "bonded_neighbours_Å": {"Si23": "Si55 2.42, Si54 2.44, Si27 2.58", "Si24": "Si55 2.38, Si56 2.40, Si28 2.51, Sb295 2.59", "Sb295": "C304 2.13, C300 2.13, C296 2.13, Si24 2.59", "C296": "H297 1.09, H299 1.09, H298 1.09, Sb295 2.13"}, "loewdin_charges_e": {"Si23": -0.28, "Si24": 0.01, "Sb295": 1.17, "C296": -0.71, "mean of all atoms": 0.04}, "gap_eV": {"r²SCAN+rVV10": 0.96, "HSE06-D3(BJ)": 1.36}, "dipole_e_Å": 1.25, "other_bonds_since_the_reactants": "Si24–Sb295 formed"}, {"state": "the saddle", "is": "a saddle", "energy_eV": -0.14, "lengths_Å": {"Sb295–Si23": 2.86, "C296–Si24": 2.56, "Sb295–C296": 2.52}, "angles_deg": {"C296–Sb295–Si23": 144, "Sb295–C296–Si24": 61}, "imaginary_wavenumber_per_cm": 334, "bonded_neighbours_Å": {"Si23": "Si55 2.41, Si54 2.44, Si27 2.54, Sb295 2.86", "Si24": "Si56 2.44, Si55 2.44, Si28 2.48, Sb295 2.60", "Sb295": "C300 2.14, C304 2.16, C296 2.52, Si24 2.60, Si23 2.86", "C296": "H299 1.09, H297 1.09, H298 1.09, Sb295 2.52"}, "loewdin_charges_e": {"Si23": -0.18, "Si24": 0.21, "Sb295": 0.97, "C296": -0.74, "mean of all atoms": 0.04}, "gap_eV": {"r²SCAN+rVV10": 0.88, "HSE06-D3(BJ)": 1.22}, "dipole_e_Å": 0.99, "other_bonds_since_the_reactants": "Si24–Sb295 formed"}, {"state": "the path's end", "is": "a minimum", "energy_eV": -3.08, "lengths_Å": {"Sb295–Si23": 2.59, "C296–Si24": 1.89, "Sb295–C296": 3.75}, "bonded_neighbours_Å": {"Si23": "Si55 2.40, Si54 2.41, Si27 2.50, Sb295 2.59", "Si24": "C296 1.89, Si56 2.40, Si55 2.40, Si28 2.52", "Sb295": "C304 2.17, C300 2.17, Si23 2.59", "C296": "H298 1.09, H297 1.09, H299 1.09, Si24 1.89"}, "loewdin_charges_e": {"Si23": 0.01, "Si24": 0.38, "Sb295": 0.55, "C296": -0.72, "mean of all atoms": 0.04}, "gap_eV": {"r²SCAN+rVV10": 1.42, "HSE06-D3(BJ)": 1.85}, "dipole_e_Å": 0.7}]}, "structures": {"about": "Positions in Å of the reacting groups and the atoms that hold them, with the vacuum along +z. The slab is periodic in its plane, so two bonded atoms may be printed a cell apart. The minima and saddles are r²SCAN+rVV10's.", "the path's start": "Si23 7.74 10.51 14.06; Si24 11.44 10.66 13.54; Si27 7.75 13.05 13.59; Si28 11.46 13.17 13.53; Si54 5.86 9.90 12.62; Si55 9.46 9.87 12.49; Si56 13.48 9.85 12.56; Sb295 11.01 9.81 15.95; C296 12.80 9.27 16.98; H297 13.46 10.14 17.05; H298 12.54 8.92 17.98; H299 13.31 8.48 16.43; C300 9.82 8.06 16.17; H301 8.82 8.38 16.47; H302 9.77 7.55 15.22; H303 10.28 7.41 16.92; C304 10.16 11.26 17.26; H305 9.18 11.53 16.86; H306 10.07 10.84 18.25; H307 10.81 12.14 17.28", "the saddle": "Si23 7.73 10.58 13.91; Si24 11.45 10.72 13.69; Si27 7.77 13.09 13.58; Si28 11.48 13.19 13.54; Si54 5.81 9.87 12.59; Si55 9.52 9.85 12.47; Si56 13.46 9.86 12.61; Sb295 9.91 10.38 15.75; C296 12.39 9.98 15.96; H297 13.13 10.75 15.78; H298 12.24 9.90 17.04; H299 12.71 9.02 15.57; C300 9.71 8.29 16.20; H301 8.73 8.13 16.64; H302 9.78 7.73 15.26; H303 10.50 7.97 16.88; C304 9.95 11.26 17.72; H305 8.95 11.59 17.97; H306 10.29 10.51 18.44; H307 10.63 12.10 17.70", "the path's end": "Si23 7.71 10.67 13.79; Si24 11.54 10.61 13.78; Si27 7.75 13.15 13.54; Si28 11.47 13.12 13.58; Si54 5.77 9.88 12.59; Si55 9.61 9.86 12.57; Si56 13.45 9.88 12.53; Sb295 8.06 10.21 16.32; C296 11.73 9.98 15.54; H297 12.72 10.23 15.91; H298 10.99 10.41 16.22; H299 11.63 8.89 15.57; C300 8.30 8.07 16.10; H301 7.38 7.65 15.69; H302 9.12 7.85 15.41; H303 8.51 7.61 17.06; C304 5.99 10.09 16.96; H305 5.47 9.33 16.38; H306 5.99 9.82 18.02; H307 5.50 11.05 16.84"}, "run_times": ["relaxations with the learned potential PET-MAD and D3(BJ) (294 atoms): 71 s on 8 vCPUs (AMD EPYC).", "r²SCAN+rVV10 relaxation in our DFT code, with the learned potential PET-MAD choosing the steps, 5 runs (294 atoms): 147 to 1,146 s each on 16 vCPUs (AMD EPYC, Intel Xeon).", "a run of our DFT code that needed more memory, 8 runs (294 to 307 atoms): 165 to 494 s each on 16 vCPUs (AMD EPYC, AMD EPYC 9755, Intel Xeon).", "r²SCAN+rVV10 single point in our DFT code, with a search for lower electronic states, 13 runs (294 to 307 atoms): 264 to 1,017 s each on 32 vCPUs (AMD EPYC, AMD EPYC 9755, Intel Xeon, Intel Xeon 6975P-C).", "search for the step's paths with the learned potential PET-MAD and D3(BJ) (307 atoms): 5,186 s on 16 vCPUs (AMD EPYC).", "r²SCAN+rVV10 relaxation of a molecule in our DFT code, with the learned potential PET-MAD choosing the steps (13 atoms): 42 s on 8 vCPUs (AMD EPYC).", "r²SCAN+rVV10 single point of a molecule in our DFT code, with a search for lower electronic states (13 atoms): 45 s on 8 vCPUs (AMD EPYC).", "r²SCAN+rVV10 search for saddles and their ends in our DFT code, with the learned potential PET-MAD choosing the steps (307 atoms): 9,324 s on 32 vCPUs (Intel Xeon).", "r²SCAN+rVV10 relaxation in our DFT code, with the learned potential PET-MAD choosing the steps, 5 runs (307 atoms): 218 to 939 s each on 32 vCPUs (AMD EPYC, Intel Xeon).", "search for the lowest product with the learned potential PET-MAD and D3(BJ) (307 atoms): 1,204 s on 16 vCPUs (AMD EPYC).", "rev-vdW-DF2 single point in our DFT code, with a search for lower electronic states, 2 runs (294 to 307 atoms): 193 to 252 s each on 32 vCPUs (AMD EPYC, Intel Xeon 6975P-C).", "RPBE single point in our DFT code, with a search for lower electronic states, 2 runs (294 to 307 atoms): 296 to 358 s each on 16 vCPUs (AMD EPYC, AMD EPYC 9755).", "HSE06-D3(BJ) single point in our DFT code, with a search for lower electronic states (307 atoms): 51 s on one H100.", "ωB97M-V single point in our DFT code, with a search for lower electronic states (307 atoms): 259 s on one H100.", "rev-vdW-DF2 single point of a molecule in our DFT code, with a search for lower electronic states (13 atoms): 38 s on 8 vCPUs (Intel Xeon).", "RPBE single point of a molecule in our DFT code, with a search for lower electronic states (13 atoms): 15 s on 8 vCPUs (Intel Xeon).", "HSE06-D3(BJ) single point of a molecule in our DFT code, with a search for lower electronic states (13 atoms): 32 s on 8 vCPUs (Intel Xeon).", "HSE06-D3(BJ) single point in our DFT code, with a search for lower electronic states (294 atoms): 47 s on one H200.", "rev-vdW-DF2 single points on 3 structures in our DFT code, with a search for lower electronic states (307 atoms): 892 s on 32 vCPUs (AMD EPYC 9755).", "RPBE single points on 3 structures in our DFT code, with a search for lower electronic states (307 atoms): 1,075 s on 16 vCPUs (Intel Xeon 6975P-C).", "HSE06-D3(BJ) single points on 3 structures in our DFT code, with a search for lower electronic states (307 atoms): 6,438 s on 32 vCPUs (Intel Xeon).", "r²SCAN+rVV10 force constants by finite differences in our DFT code, 4 runs (294 to 307 atoms): 4,461 to 11,727 s each on 16 vCPUs (AMD EPYC, Intel Xeon, Intel Xeon 6975P-C).", "r²SCAN+rVV10 force constants by finite differences in our DFT code (13 atoms): 447 s on 8 vCPUs (AMD EPYC 9755)."]}